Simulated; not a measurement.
{"material": "C49-TiSi₂ on ZnTe(110)", "family": "semiconductors under one contact", "design": {"semiconductor": "ZnTe", "face": "(110)", "contact": "C49-TiSi2"}, "name": "C49-TiSi₂ on ZnTe(110)", "semiconductor": "ZnTe", "semiconductor_face": "(110)", "contact": "C49-TiSi2", "contact_structure": "C49", "contact_space_group": "Cmcm", "spin": "none, so any magnetic order is left out", "terminating_element": null, "segregated_element": null, "method": "Periodic cells of alternating semiconductor and contact, each with two interfaces and its own orientation of the contact, which takes the strain. The learned potential PET-MAD chose each cell's endings and arrangement. Our DFT code then relaxed all but the semiconductor's middle in r²SCAN (PAW, 480 eV). A barrier joins r²SCAN's Fermi level to the bulk's HSE06 band edges through the electrostatic potential in that middle, with spin–orbit coupling in the valence edge. It and the interface energy are means of the cell's two interfaces. The interface energy is against the bulk semiconductor and the strained contact, whose strain energy is the learned potential's, at the chemical potentials given, which are in the middle of any range that is left free, and against the pure element for any added atoms. That with no reservoir has each cell at the potentials that favour it least, of those that the two crystals allow. A relaxation has settled once its forces are under 0.12 eV/Å and the next step promises under 0.03 eV, or once they are under 0.35 eV/Å and two steps have gained under 0.03 eV.", "check_against_measurements": {"summary": "The calculated electron barriers were compared with 84 published values, for cleanly laid metals and a few silicides on 16 semiconductors, and their difference between two semiconductors under one contact was 0.42 eV off (root mean square), or 0.38 eV without two partly finished cases. Diamond, SiC, GaN and ZnO were then set aside, as their barriers had been 0.6 to 1.2 eV off in separate checks of changing the contact, and on the other eleven it was 0.30 eV off, against 0.58 eV for predicting none, with barriers that were 0.16 eV too low on average, and nearly 0.4 eV on ZnS, ZnTe and CdTe. The difference between two contacts on one III–V crystal was worse than predicting none, and so was that between two nitrides or other such compounds on Si or Ge. On Ge, counting a later comparison, six of the seven contacts that were calculated under 0.35 eV measure 0.49 to 0.60. The ordered alloys, InAs, GaSb, AlSb, AlP, BP, BAs, BeTe, CdSe, the polar faces of CdS, compound contacts on any of these but Si and Ge, hole barriers, interface energies and the effect of changing the face are unchecked.", "properties": {"electron barrier": {"bar": "missed, with an error in a change of 0.42 eV, against a bar of 0.40 and 1.50 for predicting no change, once two partly finished cases are counted", "least_change_taken_as_resolved": "0.45 eV"}}, "failed": {"a barrier's change between two contacts on one III–V crystal": "an error in a change of 0.22 eV, against a bar of 0.40 and 0.17 for predicting no change", "a barrier's change between two nitrides or other such compounds on Si or Ge": "an error in a change of 0.36 eV, against a bar of 0.40 and 0.26 for predicting no change"}}, "notes": ["every interface is clean and at 0 K; the search lets the outer 3 to 4 Å of each crystal mix, which for a reactive metal can take up most or all of the contact, as that may be only 11 Å thick", "the search is short and can miss the lowest arrangement, and the barriers have no image lowering or band bending", "the k-mesh is shifted to leave out the zone's centre, so states at a band's very edge aren't sampled; a negative barrier means that the Fermi level lies in the band, and its size is rough", "VASP supplied the band edges' small steps from the k-mesh to the true extrema, and the spin–orbit shift"], "caution": "Some of these results are doubtful; see the notes after them.", "electron_barrier_eV": 1.17, "hole_barrier_eV": 0.79, "hse06_band_gap_eV": 1.96, "interface_energy_J_per_m2": 0.95, "interface_energy_with_no_reservoir_J_per_m2": 1.76, "values_are": "means over the cells", "cells_without_a_result": 0, "barrier_standard_error_eV": 0.08, "barrier_standard_error_is": "from the 0.14 eV by which such a contact's cells usually scatter", "chemical_potentials_against_the_elements_eV": {"Zn": -0.57, "Te": -0.57, "Ti": -0.83, "Si": -0.41}, "cells": [{"contact_face": "(010)", "contact_strains_percent": [6.2, -1.0], "area_angstrom2": 79.3, "formula": "Si58Te40Ti36Zn37", "electron_barrier_eV": 1.2, "hole_barrier_eV": 0.76, "interface_energy_J_per_m2": 0.85, "rough_electron_barriers_at_the_semiconductors_upper_and_lower_faces_from_the_field_in_its_middle_eV": [1.25, 1.15], "k_mesh": [4, 4, 1], "largest_force_eV_per_angstrom": 0.111, "relaxation_settled": true, "thickest_mixed_layer_angstrom": 0.0, "contact_atoms": 94, "contact_atoms_over_3.6_angstrom_from_the_semiconductors": 73, "structure_from_the_learned_potential": {"lattice_angstrom": [[4.324, 6.115, 0.0], [-8.647, 6.115, 0.0], [-0.072, 2.777, 46.274]], "species": ["Ti", "Ti", "Ti", "Ti", "Ti", "Ti", "Si", "Si", "Si", "Si", "Si", "Si", "Si", "Si", "Si", "Si", "Si", "Ti", "Ti", "Ti", "Ti", "Ti", "Ti", "Te", "Te", "Zn", "Zn", "Te", "Te", "Zn", "Te", "Te", "Zn", "Zn", "Te", "Te", "Te", "Zn", "Te", "Zn", "Zn", "Zn", "Te", "Zn", "Zn", "Te", "Te", "Te", "Te", "Te", "Zn", "Zn", "Zn", "Te", "Te", "Te", "Zn", "Zn", "Zn", "Te", "Te", "Te", "Zn", "Zn", "Zn", "Te", "Te", "Te", "Zn", "Zn", "Zn", "Te", "Te", "Te", "Zn", "Zn", "Zn", "Te", "Te", "Te", "Zn", "Zn", "Zn", "Te", "Zn", "Te", "Zn", "Te", "Zn", "Zn", "Zn", "Te", "Te", "Zn", "Te", "Te", "Te", "Zn", "Zn", "Te", "Ti", "Ti", "Ti", "Ti", "Ti", "Ti", "Si", "Si", "Si", "Si", "Si", "Si", "Si", "Si", "Si", "Si", "Si", "Ti", "Ti", "Ti", "Ti", "Ti", "Ti", "Si", "Si", "Si", "Si", "Si", "Si", "Si", "Si", "Si", "Si", "Si", "Si", "Ti", "Ti", "Ti", "Ti", "Ti", "Ti", "Si", "Si", "Si", "Si", "Si", "Si", "Si", "Si", "Si", "Si", "Si", "Si", "Ti", "Ti", "Ti", "Ti", "Ti", "Ti", "Si", "Si", "Si", "Si", "Si", "Si", "Si", "Si", "Si", "Si", "Si", "Si"], "cartesian_positions_angstrom": [[-1.228, 3.647, -19.063], [0.998, 6.776, -19.064], [-4.058, 5.737, -19.046], [-4.823, 10.792, -19.045], [-1.939, 8.743, -19.042], [-6.936, 7.798, -19.034], [-3.788, 3.206, -18.558], [-0.757, 1.094, -18.505], [-6.605, 5.22, -18.448], [-4.432, 8.254, -18.451], [-1.417, 6.129, -18.223], [1.172, 4.314, -18.215], [-2.286, 2.158, -17.152], [-5.925, 9.277, -16.864], [-5.189, 4.123, -16.826], [-2.954, 7.26, -16.787], [-8.002, 6.279, -16.754], [-3.405, 9.816, -16.494], [-5.48, 6.694, -16.464], [-0.424, 7.718, -16.39], [0.194, 2.684, -16.38], [-2.66, 4.672, -16.327], [2.463, 5.75, -16.297], [-0.109, 5.256, -14.845], [-2.148, 2.126, -14.626], [-6.406, 8.45, -14.388], [-1.863, 9.314, -14.294], [-4.465, 5.367, -14.171], [-4.665, 10.605, -14.059], [-0.053, 6.089, -12.068], [-2.052, 7.848, -11.998], [-6.585, 7.641, -11.821], [-4.31, 12.112, -11.822], [-4.25, 6.406, -11.748], [2.158, 7.443, -11.618], [-0.066, 4.589, -9.832], [-4.273, 4.665, -9.754], [-2.078, 9.209, -9.718], [-4.312, 10.611, -9.68], [2.099, 3.084, -9.687], [-2.183, 3.048, -9.634], [-0.012, 6.078, -7.598], [-2.133, 7.656, -7.582], [-4.32, 12.211, -7.56], [-4.31, 6.138, -7.55], [-6.5, 7.641, -7.563], [2.152, 7.61, -7.523], [-4.324, 4.586, -5.405], [-4.324, 10.701, -5.405], [0.0, 4.586, -5.405], [-2.162, 9.172, -5.405], [-6.486, 9.172, -5.405], [-2.162, 3.057, -5.405], [-2.162, 7.643, -3.243], [-6.486, 7.643, -3.243], [-2.162, 1.529, -3.243], [-4.324, 6.115, -3.243], [-8.647, 6.115, -3.243], [0.0, 6.115, -3.243], [-4.324, 4.586, -1.081], [-4.324, 10.701, -1.081], [0.0, 4.586, -1.081], [-2.162, 9.172, -1.081], [-6.486, 9.172, -1.081], [-2.162, 3.057, -1.081], [-2.162, 7.643, 1.081], [-6.486, 7.643, 1.081], [-2.162, 1.529, 1.081], [-4.324, 6.115, 1.081], [-8.647, 6.115, 1.081], [0.0, 6.115, 1.081], [-4.324, 4.586, 3.243], [-4.324, 10.701, 3.243], [0.0, 4.586, 3.243], [-2.162, 9.172, 3.243], [-6.486, 9.172, 3.243], [-2.162, 3.057, 3.243], [-2.162, 7.643, 5.405], [-6.486, 7.643, 5.405], [-2.162, 1.529, 5.405], [-4.324, 6.115, 5.405], [-8.647, 6.115, 5.405], [0.0, 6.115, 5.405], [-4.338, 4.545, 7.521], [-2.219, 9.221, 7.513], [0.069, 4.57, 7.527], [-2.118, 3.107, 7.52], [-4.368, 10.716, 7.631], [-6.46, 9.042, 7.676], [0.052, 6.304, 9.472], [-4.452, 6.13, 9.598], [-2.247, 7.588, 9.596], [-2.069, 1.604, 9.699], [-8.548, 6.136, 9.796], [-6.475, 7.721, 9.96], [-4.644, 4.386, 11.718], [-0.087, 5.052, 11.784], [-1.895, 3.005, 11.95], [-2.006, 8.384, 12.096], [-4.501, 11.071, 12.421], [-6.303, 5.35, 13.924], [1.631, 4.48, 13.957], [-4.142, 8.58, 13.993], [-0.581, 1.257, 14.006], [-1.23, 6.407, 14.044], [-3.488, 3.412, 14.111], [-6.684, 7.974, 14.282], [-3.757, 6.009, 14.309], [-0.959, 3.838, 14.383], [1.268, 6.982, 14.413], [-1.671, 8.974, 14.511], [-3.223, 10.137, 15.852], [2.82, 5.856, 15.87], [-5.218, 6.965, 15.948], [0.525, 2.876, 15.967], [-2.354, 4.943, 16.023], [-0.184, 7.959, 16.081], [-5.642, 9.451, 16.579], [-7.708, 6.517, 16.579], [-4.89, 4.416, 16.6], [-2.706, 7.505, 16.598], [-1.995, 2.366, 16.599], [0.183, 5.426, 16.603], [1.617, 4.414, 18.558], [-4.155, 8.504, 18.553], [-1.264, 6.462, 18.567], [-0.542, 1.362, 18.554], [-6.316, 5.444, 18.555], [-3.433, 3.398, 18.57], [1.263, 6.956, 18.567], [-4.512, 11.047, 18.538], [-1.636, 9.014, 18.58], [-0.91, 3.912, 18.579], [-6.671, 7.985, 18.579], [-3.786, 5.947, 18.566], [2.701, 5.94, 20.539], [-3.08, 10.029, 20.542], [-0.188, 7.982, 20.544], [0.53, 2.888, 20.55], [-5.229, 6.963, 20.547], [-2.353, 4.928, 20.546], [0.173, 5.437, 21.108], [-5.595, 9.512, 21.104], [-2.711, 7.479, 21.108], [-1.99, 2.377, 21.109], [-7.755, 6.458, 21.103], [-4.876, 4.417, 21.107], [1.618, 4.42, 22.715], [-4.152, 8.498, 22.715], [-1.27, 6.455, 22.716], [-0.548, 1.357, 22.717], [-6.317, 5.437, 22.714], [-3.429, 3.4, 22.716], [-0.898, 3.902, 23.276], [-6.676, 7.986, 23.281], [-3.801, 5.951, 23.275], [1.249, 6.967, 23.265], [-4.512, 11.041, 23.274], [-1.628, 9.002, 23.264], [0.544, 2.888, 25.26], [-5.238, 6.977, 25.248], [-2.345, 4.932, 25.217], [2.693, 5.958, 25.246], [-3.062, 10.02, 25.253], [-0.185, 7.992, 25.262], [0.184, 5.445, 25.262], [-5.584, 9.525, 25.262], [-2.707, 7.485, 25.254], [-1.987, 2.376, 25.257], [-7.757, 6.45, 25.26], [-4.876, 4.419, 25.258]]}, "structure_relaxed_in_r2scan": {"lattice_angstrom": [[4.324, 6.115, 0.0], [-8.647, 6.115, 0.0], [-0.073, 2.793, 46.256]], "species": ["Ti", "Ti", "Ti", "Ti", "Ti", "Ti", "Si", "Si", "Si", "Si", "Si", "Si", "Si", "Si", "Si", "Si", "Si", "Ti", "Ti", "Ti", "Ti", "Ti", "Ti", "Te", "Te", "Zn", "Zn", "Te", "Te", "Zn", "Te", "Te", "Zn", "Zn", "Te", "Te", "Te", "Zn", "Te", "Zn", "Zn", "Zn", "Te", "Zn", "Zn", "Te", "Te", "Te", "Te", "Te", "Zn", "Zn", "Zn", "Te", "Te", "Te", "Zn", "Zn", "Zn", "Te", "Te", "Te", "Zn", "Zn", "Zn", "Te", "Te", "Te", "Zn", "Zn", "Zn", "Te", "Te", "Te", "Zn", "Zn", "Zn", "Te", "Te", "Te", "Zn", "Zn", "Zn", "Te", "Zn", "Te", "Zn", "Te", "Zn", "Zn", "Zn", "Te", "Te", "Zn", "Te", "Te", "Te", "Zn", "Zn", "Te", "Ti", "Ti", "Ti", "Ti", "Ti", "Ti", "Si", "Si", "Si", "Si", "Si", "Si", "Si", "Si", "Si", "Si", "Si", "Ti", "Ti", "Ti", "Ti", "Ti", "Ti", "Si", "Si", "Si", "Si", "Si", "Si", "Si", "Si", "Si", "Si", "Si", "Si", "Ti", "Ti", "Ti", "Ti", "Ti", "Ti", "Si", "Si", "Si", "Si", "Si", "Si", "Si", "Si", "Si", "Si", "Si", "Si", "Ti", "Ti", "Ti", "Ti", "Ti", "Ti", "Si", "Si", "Si", "Si", "Si", "Si", "Si", "Si", "Si", "Si", "Si", "Si"], "cartesian_positions_angstrom": [[-1.244, 3.617, -19.078], [1.009, 6.762, -19.089], [-4.054, 5.718, -19.03], [-4.826, 10.773, -19.025], [-1.933, 8.719, -19.024], [-6.95, 7.79, -19.013], [-3.798, 3.192, -18.528], [-0.763, 1.074, -18.499], [-6.595, 5.195, -18.448], [-4.446, 8.243, -18.435], [-1.364, 6.06, -18.16], [1.126, 4.327, -18.138], [-2.292, 2.126, -17.158], [-5.943, 9.248, -16.836], [-5.22, 4.103, -16.77], [-2.946, 7.228, -16.826], [-8.0, 6.254, -16.761], [-3.422, 9.771, -16.479], [-5.472, 6.682, -16.465], [-0.417, 7.73, -16.416], [0.156, 2.636, -16.398], [-2.693, 4.607, -16.344], [2.457, 5.752, -16.312], [-0.148, 5.268, -14.855], [-2.137, 2.107, -14.607], [-6.066, 8.35, -14.387], [-1.883, 9.412, -14.266], [-4.442, 5.381, -14.158], [-4.65, 10.649, -14.055], [-0.075, 6.105, -12.115], [-2.062, 7.886, -12.001], [-6.615, 7.681, -11.861], [-4.317, 12.122, -11.799], [-4.271, 6.448, -11.756], [2.141, 7.432, -11.605], [-0.076, 4.61, -9.841], [-4.278, 4.695, -9.758], [-2.069, 9.22, -9.722], [-4.31, 10.615, -9.668], [2.086, 3.104, -9.71], [-2.19, 3.071, -9.646], [-0.014, 6.083, -7.609], [-2.132, 7.664, -7.58], [-4.327, 12.224, -7.565], [-4.313, 6.15, -7.552], [-6.505, 7.654, -7.572], [2.147, 7.625, -7.532], [-4.324, 4.586, -5.405], [-4.324, 10.701, -5.405], [0.0, 4.586, -5.405], [-2.162, 9.172, -5.405], [-6.486, 9.172, -5.405], [-2.162, 3.057, -5.405], [-2.162, 7.643, -3.243], [-6.486, 7.643, -3.243], [-2.162, 1.529, -3.243], [-4.324, 6.115, -3.243], [-8.647, 6.115, -3.243], [0.0, 6.115, -3.243], [-4.324, 4.586, -1.081], [-4.324, 10.701, -1.081], [0.0, 4.586, -1.081], [-2.162, 9.172, -1.081], [-6.486, 9.172, -1.081], [-2.162, 3.057, -1.081], [-2.162, 7.643, 1.081], [-6.486, 7.643, 1.081], [-2.162, 1.529, 1.081], [-4.324, 6.115, 1.081], [-8.647, 6.115, 1.081], [0.0, 6.115, 1.081], [-4.324, 4.586, 3.243], [-4.324, 10.701, 3.243], [0.0, 4.586, 3.243], [-2.162, 9.172, 3.243], [-6.486, 9.172, 3.243], [-2.162, 3.057, 3.243], [-2.162, 7.643, 5.405], [-6.486, 7.643, 5.405], [-2.162, 1.529, 5.405], [-4.324, 6.115, 5.405], [-8.647, 6.115, 5.405], [0.0, 6.115, 5.405], [-4.334, 4.548, 7.517], [-2.22, 9.229, 7.52], [0.075, 4.584, 7.527], [-2.107, 3.113, 7.525], [-4.37, 10.723, 7.628], [-6.462, 9.044, 7.678], [0.046, 6.338, 9.461], [-4.461, 6.158, 9.575], [-2.258, 7.614, 9.608], [-2.074, 1.641, 9.711], [-8.561, 6.156, 9.797], [-6.482, 7.737, 9.958], [-4.657, 4.441, 11.717], [-0.082, 5.092, 11.771], [-1.934, 3.136, 11.908], [-1.55, 8.184, 12.081], [-4.526, 11.105, 12.439], [-6.3, 5.368, 13.908], [1.583, 4.422, 13.946], [-4.158, 8.53, 13.979], [-0.576, 1.289, 14.011], [-1.232, 6.408, 14.073], [-3.497, 3.368, 14.095], [-6.682, 7.957, 14.368], [-3.757, 5.985, 14.312], [-0.976, 3.83, 14.344], [1.283, 6.954, 14.46], [-1.689, 8.965, 14.487], [-3.304, 10.179, 15.739], [2.895, 5.779, 15.771], [-5.214, 6.96, 15.969], [0.505, 2.868, 15.984], [-2.35, 4.928, 16.026], [-0.198, 7.966, 16.067], [-5.662, 9.443, 16.621], [-7.696, 6.506, 16.633], [-4.895, 4.415, 16.602], [-2.72, 7.496, 16.591], [-1.991, 2.357, 16.595], [0.184, 5.411, 16.614], [1.615, 4.411, 18.565], [-4.161, 8.493, 18.556], [-1.277, 6.452, 18.565], [-0.552, 1.347, 18.56], [-6.32, 5.429, 18.559], [-3.434, 3.389, 18.564], [1.252, 6.944, 18.553], [-4.514, 11.036, 18.549], [-1.643, 9.012, 18.554], [-0.908, 3.906, 18.566], [-6.679, 7.978, 18.582], [-3.799, 5.935, 18.555], [2.695, 5.944, 20.573], [-3.079, 10.015, 20.572], [-0.193, 7.981, 20.551], [0.528, 2.882, 20.571], [-5.236, 6.962, 20.57], [-2.354, 4.923, 20.558], [0.169, 5.432, 21.098], [-5.596, 9.51, 21.102], [-2.715, 7.471, 21.103], [-1.995, 2.374, 21.104], [-7.76, 6.449, 21.1], [-4.876, 4.413, 21.1], [1.612, 4.415, 22.715], [-4.158, 8.493, 22.719], [-1.271, 6.453, 22.712], [-0.548, 1.355, 22.719], [-6.32, 5.434, 22.714], [-3.436, 3.394, 22.715], [-0.907, 3.901, 23.25], [-6.677, 7.984, 23.27], [-3.799, 5.947, 23.25], [1.25, 6.96, 23.242], [-4.516, 11.04, 23.268], [-1.632, 9.002, 23.242], [0.532, 2.88, 25.266], [-5.235, 6.97, 25.258], [-2.351, 4.924, 25.224], [2.684, 5.959, 25.267], [-3.068, 10.01, 25.266], [-0.187, 7.984, 25.264], [0.177, 5.44, 25.257], [-5.597, 9.517, 25.263], [-2.711, 7.485, 25.249], [-1.991, 2.366, 25.251], [-7.758, 6.448, 25.26], [-4.886, 4.407, 25.251]]}}, {"contact_face": "(010)", "contact_strains_percent": [5.0, 0.1], "area_angstrom2": 79.3, "formula": "Si59Te44Ti37Zn39", "electron_barrier_eV": 1.16, "hole_barrier_eV": 0.8, "interface_energy_J_per_m2": 0.85, "rough_electron_barriers_at_the_semiconductors_upper_and_lower_faces_from_the_field_in_its_middle_eV": [1.1, 1.21], "k_mesh": [4, 4, 1], "largest_force_eV_per_angstrom": 0.119, "relaxation_settled": true, "thickest_mixed_layer_angstrom": 0.4, "contact_atoms": 96, "contact_atoms_over_3.6_angstrom_from_the_semiconductors": 74, "structure_from_the_learned_potential": {"lattice_angstrom": [[4.324, 6.115, 0.0], [-8.647, 6.115, 0.0], [-0.794, 4.074, 48.952]], "species": ["Ti", "Ti", "Ti", "Ti", "Ti", "Ti", "Si", "Si", "Si", "Si", "Si", "Si", "Si", "Si", "Si", "Si", "Si", "Ti", "Ti", "Ti", "Ti", "Ti", "Ti", "Te", "Te", "Te", "Zn", "Zn", "Te", "Te", "Zn", "Te", "Zn", "Te", "Zn", "Te", "Zn", "Te", "Zn", "Te", "Zn", "Zn", "Zn", "Te", "Te", "Zn", "Te", "Te", "Te", "Te", "Zn", "Zn", "Zn", "Te", "Te", "Te", "Zn", "Zn", "Zn", "Te", "Te", "Te", "Zn", "Zn", "Zn", "Te", "Te", "Te", "Zn", "Zn", "Zn", "Te", "Te", "Te", "Zn", "Zn", "Zn", "Te", "Te", "Te", "Zn", "Zn", "Zn", "Te", "Te", "Zn", "Zn", "Zn", "Te", "Zn", "Zn", "Te", "Te", "Te", "Zn", "Zn", "Te", "Zn", "Te", "Zn", "Te", "Te", "Te", "Te", "Ti", "Zn", "Te", "Ti", "Ti", "Ti", "Ti", "Ti", "Ti", "Si", "Si", "Si", "Si", "Si", "Si", "Si", "Si", "Si", "Si", "Si", "Si", "Ti", "Ti", "Ti", "Ti", "Ti", "Ti", "Si", "Si", "Si", "Si", "Si", "Si", "Si", "Si", "Si", "Si", "Si", "Si", "Ti", "Ti", "Ti", "Ti", "Ti", "Ti", "Si", "Si", "Si", "Si", "Si", "Si", "Si", "Si", "Si", "Si", "Si", "Si", "Ti", "Ti", "Ti", "Ti", "Ti", "Ti", "Si", "Si", "Si", "Si", "Si", "Si", "Si", "Si", "Si", "Si", "Si", "Si"], "cartesian_positions_angstrom": [[-2.645, 10.68, -18.986], [-4.863, 7.638, -18.987], [-1.963, 5.592, -18.979], [0.958, 3.537, -18.976], [3.065, 6.642, -18.958], [0.221, 8.666, -18.948], [-2.342, 8.145, -18.369], [0.582, 6.124, -18.332], [-1.598, 3.05, -18.319], [-4.478, 5.108, -18.277], [-5.139, 10.241, -18.247], [-7.404, 7.024, -18.188], [-0.495, 4.589, -16.865], [-6.232, 8.614, -16.838], [-1.284, 9.676, -16.805], [-3.434, 6.68, -16.766], [1.673, 7.663, -16.663], [-0.917, 7.118, -16.362], [2.046, 5.042, -16.315], [-3.779, 9.184, -16.318], [-0.077, 2.063, -16.27], [-5.915, 6.072, -16.221], [-3.013, 4.205, -16.187], [-4.158, 11.729, -14.853], [-1.373, 5.592, -14.191], [0.914, 3.644, -14.195], [-5.076, 8.277, -14.192], [-2.35, 8.59, -14.153], [-4.788, 4.631, -14.011], [-2.212, 1.664, -12.156], [-0.045, 0.176, -12.082], [-6.353, 7.593, -11.835], [-4.291, 5.976, -11.723], [-2.276, 7.713, -11.614], [0.013, 6.408, -11.551], [-4.353, 10.84, -9.844], [-2.148, 2.904, -9.829], [-0.012, 4.527, -9.75], [-6.426, 9.218, -9.734], [-4.281, 4.485, -9.612], [-2.243, 9.319, -9.552], [0.004, 6.087, -7.578], [-8.646, 6.131, -7.574], [-6.47, 7.662, -7.585], [2.158, 7.63, -7.576], [-4.317, 6.122, -7.535], [-2.164, 7.637, -7.533], [-4.324, 4.586, -5.405], [-4.324, 10.701, -5.405], [0.0, 4.586, -5.405], [-2.162, 9.172, -5.405], [-6.486, 9.172, -5.405], [-2.162, 3.057, -5.405], [-2.162, 7.643, -3.243], [-6.486, 7.643, -3.243], [-2.162, 1.529, -3.243], [-4.324, 6.115, -3.243], [-8.647, 6.115, -3.243], [0.0, 6.115, -3.243], [-4.324, 4.586, -1.081], [-4.324, 10.701, -1.081], [0.0, 4.586, -1.081], [-2.162, 9.172, -1.081], [-6.486, 9.172, -1.081], [-2.162, 3.057, -1.081], [-2.162, 7.643, 1.081], [-6.486, 7.643, 1.081], [-2.162, 1.529, 1.081], [-4.324, 6.115, 1.081], [-8.647, 6.115, 1.081], [0.0, 6.115, 1.081], [-4.324, 4.586, 3.243], [-4.324, 10.701, 3.243], [0.0, 4.586, 3.243], [-2.162, 9.172, 3.243], [-6.486, 9.172, 3.243], [-2.162, 3.057, 3.243], [-2.162, 7.643, 5.405], [-6.486, 7.643, 5.405], [-2.162, 1.529, 5.405], [-4.324, 6.115, 5.405], [-8.647, 6.115, 5.405], [0.0, 6.115, 5.405], [-0.011, 4.57, 7.527], [-4.303, 4.582, 7.561], [-6.492, 9.174, 7.556], [-2.153, 9.176, 7.566], [-2.156, 3.028, 7.57], [-4.327, 10.696, 7.596], [-4.325, 6.236, 9.604], [0.02, 6.065, 9.681], [-6.519, 7.624, 9.714], [2.155, 7.601, 9.739], [-2.112, 7.658, 9.752], [-4.332, 12.18, 9.793], [-2.179, 3.266, 11.653], [0.083, 4.504, 11.772], [-2.115, 9.344, 11.773], [-4.316, 4.794, 11.816], [-6.416, 9.043, 11.922], [-4.361, 10.695, 12.024], [-6.307, 7.324, 14.197], [-2.0, 8.256, 14.339], [-2.649, 2.948, 14.41], [-4.947, 4.49, 14.594], [-3.743, 11.39, 14.655], [0.722, 5.114, 14.923], [0.116, 7.677, 16.434], [0.923, 2.532, 16.577], [-2.019, 4.546, 16.621], [-2.756, 9.696, 16.624], [-4.946, 6.646, 16.636], [2.981, 5.552, 16.707], [-5.253, 9.177, 17.061], [-1.618, 1.985, 17.086], [-2.415, 7.096, 17.106], [-4.595, 4.148, 17.13], [-7.463, 6.103, 17.154], [0.484, 5.072, 17.438], [-1.312, 8.644, 18.607], [-6.349, 7.649, 18.652], [-3.468, 5.6, 18.695], [-4.207, 10.686, 18.699], [-0.611, 3.487, 18.722], [1.607, 6.647, 18.726], [-3.131, 3.034, 19.298], [-3.823, 8.145, 19.322], [-5.994, 5.077, 19.32], [-0.943, 6.112, 19.339], [-0.212, 0.997, 19.345], [1.926, 4.051, 19.362], [3.015, 5.592, 21.289], [0.856, 2.53, 21.288], [0.134, 7.635, 21.278], [-2.032, 4.57, 21.272], [-2.746, 9.666, 21.274], [-4.91, 6.611, 21.269], [-7.426, 6.099, 21.339], [-5.264, 9.156, 21.338], [-1.67, 2.029, 21.335], [0.491, 5.085, 21.359], [-4.553, 4.061, 21.324], [-2.387, 7.126, 21.33], [-4.186, 10.685, 23.286], [-6.348, 7.626, 23.289], [1.574, 6.617, 23.286], [-0.595, 3.549, 23.284], [-1.307, 8.65, 23.287], [-3.471, 5.589, 23.274], [-0.228, 1.004, 23.906], [1.931, 4.062, 23.904], [-3.116, 3.045, 23.909], [-0.952, 6.102, 23.903], [-5.992, 5.079, 23.901], [-3.829, 8.137, 23.899], [3.013, 5.591, 25.422], [0.854, 2.532, 25.425], [0.131, 7.628, 25.426], [-2.033, 4.574, 25.424], [-2.748, 9.665, 25.421], [-4.909, 6.608, 25.416], [-1.669, 2.029, 26.028], [0.486, 5.076, 26.022], [-4.551, 4.064, 26.034], [-2.391, 7.117, 26.032], [-7.431, 6.097, 26.033], [-5.27, 9.155, 26.023], [1.576, 6.611, 27.978], [-0.586, 3.557, 28.001], [-1.3, 8.648, 27.98], [-3.471, 5.595, 27.992], [-4.196, 10.69, 27.975], [-6.347, 7.631, 27.98], [-0.225, 1.013, 28.036], [1.932, 4.062, 28.036], [-3.101, 3.049, 28.049], [-0.946, 6.099, 28.048], [-5.989, 5.086, 28.041], [-3.828, 8.142, 28.041]]}, "structure_relaxed_in_r2scan": {"lattice_angstrom": [[4.324, 6.115, 0.0], [-8.647, 6.115, 0.0], [-0.794, 4.077, 48.933]], "species": ["Ti", "Ti", "Ti", "Ti", "Ti", "Ti", "Si", "Si", "Si", "Si", "Si", "Si", "Si", "Si", "Si", "Si", "Si", "Ti", "Ti", "Ti", "Ti", "Ti", "Ti", "Te", "Te", "Te", "Zn", "Zn", "Te", "Te", "Zn", "Te", "Zn", "Te", "Zn", "Te", "Zn", "Te", "Zn", "Te", "Zn", "Zn", "Zn", "Te", "Te", "Zn", "Te", "Te", "Te", "Te", "Zn", "Zn", "Zn", "Te", "Te", "Te", "Zn", "Zn", "Zn", "Te", "Te", "Te", "Zn", "Zn", "Zn", "Te", "Te", "Te", "Zn", "Zn", "Zn", "Te", "Te", "Te", "Zn", "Zn", "Zn", "Te", "Te", "Te", "Zn", "Zn", "Zn", "Te", "Te", "Zn", "Zn", "Zn", "Te", "Zn", "Zn", "Te", "Te", "Te", "Zn", "Zn", "Te", "Zn", "Te", "Zn", "Te", "Te", "Te", "Te", "Ti", "Zn", "Te", "Ti", "Ti", "Ti", "Ti", "Ti", "Ti", "Si", "Si", "Si", "Si", "Si", "Si", "Si", "Si", "Si", "Si", "Si", "Si", "Ti", "Ti", "Ti", "Ti", "Ti", "Ti", "Si", "Si", "Si", "Si", "Si", "Si", "Si", "Si", "Si", "Si", "Si", "Si", "Ti", "Ti", "Ti", "Ti", "Ti", "Ti", "Si", "Si", "Si", "Si", "Si", "Si", "Si", "Si", "Si", "Si", "Si", "Si", "Ti", "Ti", "Ti", "Ti", "Ti", "Ti", "Si", "Si", "Si", "Si", "Si", "Si", "Si", "Si", "Si", "Si", "Si", "Si"], "cartesian_positions_angstrom": [[-2.65, 10.67, -18.997], [-4.853, 7.612, -18.969], [-1.962, 5.591, -18.979], [0.937, 3.536, -18.953], [3.055, 6.63, -18.993], [0.21, 8.658, -18.966], [-2.335, 8.122, -18.364], [0.57, 6.119, -18.36], [-1.611, 3.043, -18.353], [-4.456, 5.093, -18.3], [-5.129, 10.245, -18.223], [-7.415, 6.994, -18.164], [-0.521, 4.593, -16.855], [-6.231, 8.602, -16.821], [-1.288, 9.685, -16.84], [-3.408, 6.643, -16.758], [1.693, 7.631, -16.75], [-0.904, 7.146, -16.358], [2.057, 5.032, -16.316], [-3.771, 9.146, -16.32], [-0.09, 2.039, -16.296], [-5.894, 6.096, -16.219], [-3.022, 4.151, -16.201], [-4.147, 11.719, -14.859], [-1.336, 5.639, -14.165], [0.84, 3.637, -14.254], [-5.017, 8.209, -14.186], [-2.366, 8.613, -14.094], [-4.781, 4.6, -13.983], [-2.213, 1.675, -12.143], [-0.033, 0.196, -12.116], [-6.342, 7.608, -11.849], [-4.282, 5.968, -11.723], [-2.28, 7.72, -11.571], [0.003, 6.426, -11.548], [-4.353, 10.869, -9.85], [-2.15, 2.903, -9.828], [-0.015, 4.531, -9.753], [-6.417, 9.232, -9.75], [-4.284, 4.49, -9.6], [-2.257, 9.34, -9.54], [0.002, 6.087, -7.588], [-8.648, 6.139, -7.58], [-6.471, 7.673, -7.591], [2.155, 7.631, -7.566], [-4.32, 6.131, -7.54], [-2.165, 7.643, -7.525], [-4.324, 4.586, -5.405], [-4.324, 10.701, -5.405], [0.0, 4.586, -5.405], [-2.162, 9.172, -5.405], [-6.486, 9.172, -5.405], [-2.162, 3.057, -5.405], [-2.162, 7.643, -3.243], [-6.486, 7.643, -3.243], [-2.162, 1.529, -3.243], [-4.324, 6.115, -3.243], [-8.647, 6.115, -3.243], [0.0, 6.115, -3.243], [-4.324, 4.586, -1.081], [-4.324, 10.701, -1.081], [0.0, 4.586, -1.081], [-2.162, 9.172, -1.081], [-6.486, 9.172, -1.081], [-2.162, 3.057, -1.081], [-2.162, 7.643, 1.081], [-6.486, 7.643, 1.081], [-2.162, 1.529, 1.081], [-4.324, 6.115, 1.081], [-8.647, 6.115, 1.081], [0.0, 6.115, 1.081], [-4.324, 4.586, 3.243], [-4.324, 10.701, 3.243], [0.0, 4.586, 3.243], [-2.162, 9.172, 3.243], [-6.486, 9.172, 3.243], [-2.162, 3.057, 3.243], [-2.162, 7.643, 5.405], [-6.486, 7.643, 5.405], [-2.162, 1.529, 5.405], [-4.324, 6.115, 5.405], [-8.647, 6.115, 5.405], [0.0, 6.115, 5.405], [-0.012, 4.575, 7.518], [-4.301, 4.587, 7.556], [-6.498, 9.182, 7.559], [-2.151, 9.179, 7.572], [-2.154, 3.03, 7.576], [-4.327, 10.696, 7.589], [-4.33, 6.252, 9.598], [0.017, 6.059, 9.683], [-6.526, 7.631, 9.705], [2.15, 7.601, 9.732], [-2.112, 7.67, 9.755], [-4.337, 12.176, 9.797], [-2.187, 3.289, 11.632], [0.072, 4.52, 11.777], [-2.132, 9.367, 11.781], [-4.321, 4.812, 11.8], [-6.434, 9.049, 11.923], [-4.382, 10.712, 12.025], [-6.293, 7.335, 14.207], [-2.027, 8.283, 14.32], [-2.677, 2.981, 14.428], [-4.933, 4.507, 14.579], [-3.68, 11.399, 14.633], [0.804, 5.083, 14.933], [0.117, 7.659, 16.475], [0.865, 2.495, 16.609], [-2.041, 4.572, 16.648], [-2.757, 9.706, 16.636], [-4.945, 6.596, 16.688], [2.991, 5.588, 16.747], [-5.26, 9.176, 17.213], [-1.636, 1.985, 17.108], [-2.428, 7.09, 17.078], [-4.593, 4.129, 17.143], [-7.46, 6.089, 17.107], [0.472, 5.072, 17.44], [-1.307, 8.621, 18.61], [-6.358, 7.61, 18.694], [-3.464, 5.58, 18.692], [-4.176, 10.703, 18.722], [-0.615, 3.493, 18.743], [1.585, 6.657, 18.739], [-3.129, 3.044, 19.319], [-3.83, 8.137, 19.332], [-5.983, 5.056, 19.35], [-0.945, 6.092, 19.368], [-0.222, 0.997, 19.353], [1.931, 4.059, 19.359], [3.013, 5.588, 21.305], [0.853, 2.526, 21.298], [0.13, 7.628, 21.295], [-2.031, 4.568, 21.3], [-2.746, 9.66, 21.292], [-4.909, 6.604, 21.293], [-7.431, 6.095, 21.34], [-5.264, 9.148, 21.334], [-1.676, 2.023, 21.335], [0.489, 5.081, 21.355], [-4.548, 4.053, 21.332], [-2.392, 7.116, 21.325], [-4.192, 10.679, 23.288], [-6.355, 7.624, 23.286], [1.572, 6.61, 23.29], [-0.592, 3.545, 23.288], [-1.308, 8.64, 23.287], [-3.467, 5.586, 23.285], [-0.228, 0.998, 23.894], [1.932, 4.059, 23.892], [-3.113, 3.041, 23.891], [-0.949, 6.095, 23.888], [-5.99, 5.074, 23.887], [-3.83, 8.133, 23.884], [3.015, 5.586, 25.43], [0.85, 2.53, 25.43], [0.133, 7.623, 25.427], [-2.029, 4.567, 25.428], [-2.751, 9.663, 25.424], [-4.91, 6.604, 25.419], [-1.67, 2.017, 26.02], [0.493, 5.078, 26.015], [-4.554, 4.058, 26.022], [-2.387, 7.121, 26.02], [-7.432, 6.096, 26.016], [-5.273, 9.151, 26.014], [1.573, 6.604, 27.986], [-0.584, 3.546, 27.992], [-1.3, 8.641, 27.967], [-3.47, 5.589, 27.974], [-4.194, 10.685, 27.97], [-6.358, 7.634, 27.963], [-0.233, 1.005, 28.014], [1.928, 4.063, 28.017], [-3.105, 3.032, 28.019], [-0.946, 6.094, 28.021], [-5.991, 5.082, 28.007], [-3.832, 8.138, 28.013]]}}, {"contact_face": "(010)", "contact_strains_percent": [-1.0, -5.6], "area_angstrom2": 105.8, "formula": "Si89Te53Ti54Zn49", "electron_barrier_eV": 1.15, "hole_barrier_eV": 0.81, "interface_energy_J_per_m2": 1.15, "rough_electron_barriers_at_the_semiconductors_upper_and_lower_faces_from_the_field_in_its_middle_eV": [1.08, 1.22], "k_mesh": [4, 4, 1], "largest_force_eV_per_angstrom": 0.111, "relaxation_settled": true, "thickest_mixed_layer_angstrom": 0.0, "contact_atoms": 143, "contact_atoms_over_3.6_angstrom_from_the_semiconductors": 113, "structure_from_the_learned_potential": {"lattice_angstrom": [[8.647, 6.115, 0.0], [-8.647, 6.115, 0.0], [5.075, 0.996, 47.255]], "species": ["Ti", "Ti", "Ti", "Ti", "Ti", "Ti", "Ti", "Ti", "Ti", "Si", "Si", "Si", "Si", "Si", "Si", "Si", "Si", "Si", "Si", "Si", "Si", "Si", "Si", "Si", "Si", "Si", "Ti", "Ti", "Ti", "Ti", "Ti", "Ti", "Ti", "Ti", "Ti", "Si", "Te", "Te", "Zn", "Te", "Zn", "Te", "Te", "Te", "Te", "Zn", "Te", "Zn", "Te", "Zn", "Zn", "Zn", "Te", "Te", "Te", "Zn", "Te", "Zn", "Zn", "Te", "Te", "Te", "Te", "Zn", "Zn", "Zn", "Zn", "Te", "Te", "Te", "Te", "Zn", "Zn", "Zn", "Zn", "Te", "Te", "Te", "Te", "Zn", "Zn", "Zn", "Zn", "Te", "Te", "Te", "Te", "Zn", "Zn", "Zn", "Zn", "Te", "Te", "Te", "Te", "Zn", "Zn", "Zn", "Zn", "Te", "Te", "Te", "Te", "Zn", "Zn", "Zn", "Zn", "Zn", "Te", "Te", "Zn", "Zn", "Te", "Zn", "Te", "Zn", "Zn", "Te", "Te", "Te", "Zn", "Te", "Zn", "Zn", "Zn", "Te", "Zn", "Te", "Zn", "Te", "Te", "Te", "Te", "Te", "Zn", "Zn", "Zn", "Te", "Ti", "Ti", "Ti", "Ti", "Ti", "Ti", "Ti", "Ti", "Ti", "Si", "Si", "Si", "Si", "Si", "Si", "Si", "Si", "Si", "Si", "Si", "Si", "Si", "Si", "Si", "Si", "Si", "Ti", "Ti", "Ti", "Ti", "Ti", "Ti", "Ti", "Ti", "Ti", "Si", "Si", "Si", "Si", "Si", "Si", "Si", "Si", "Si", "Si", "Si", "Si", "Si", "Si", "Si", "Si", "Si", "Si", "Ti", "Ti", "Ti", "Ti", "Ti", "Ti", "Ti", "Ti", "Ti", "Si", "Si", "Si", "Si", "Si", "Si", "Si", "Si", "Si", "Si", "Si", "Si", "Si", "Si", "Si", "Si", "Si", "Si", "Ti", "Ti", "Ti", "Ti", "Ti", "Ti", "Ti", "Ti", "Ti", "Si", "Si", "Si", "Si", "Si", "Si", "Si", "Si", "Si", "Si", "Si", "Si", "Si", "Si", "Si", "Si", "Si", "Si"], "cartesian_positions_angstrom": [[-5.08, 8.565, -17.338], [-0.255, 7.903, -17.306], [-3.158, 5.842, -17.303], [6.421, 4.519, -17.302], [1.631, 5.209, -17.29], [0.687, 0.47, -17.275], [2.612, 9.934, -17.27], [4.515, 7.184, -17.255], [-1.192, 3.13, -17.25], [-2.67, 8.24, -16.84], [0.231, 10.33, -16.59], [-5.606, 6.183, -16.58], [6.928, 6.861, -16.523], [-0.772, 5.502, -16.524], [-3.619, 3.468, -16.507], [2.132, 7.58, -16.5], [3.922, 4.743, -16.365], [1.295, 2.885, -16.355], [-1.287, 9.235, -15.251], [-4.073, 7.277, -15.258], [5.426, 5.841, -14.959], [-0.231, 1.741, -14.968], [0.668, 6.5, -14.952], [3.546, 8.628, -14.82], [-7.036, 5.198, -14.821], [-2.148, 4.467, -14.777], [-4.567, 4.918, -14.495], [-2.673, 2.096, -14.435], [-6.375, 7.613, -14.385], [3.032, 6.224, -14.39], [-1.745, 6.913, -14.384], [-3.615, 9.543, -14.358], [0.288, 4.124, -14.356], [1.068, 8.888, -14.343], [-0.856, 11.559, -14.32], [2.72, 3.922, -13.513], [-4.112, 6.834, -12.554], [-1.338, 9.194, -12.53], [-0.142, 5.909, -12.206], [1.155, 2.497, -12.067], [4.264, 5.688, -12.002], [2.033, 7.584, -11.956], [6.442, 7.273, -11.92], [-4.279, 4.554, -9.866], [0.167, 10.894, -9.787], [-2.194, 2.983, -9.743], [-0.18, 4.751, -9.666], [2.205, 9.244, -9.665], [4.301, 4.524, -9.662], [1.989, 3.261, -9.539], [-1.955, 9.485, -9.479], [-4.318, 6.018, -7.67], [-2.204, 7.676, -7.589], [-6.465, 7.644, -7.582], [2.158, 7.636, -7.567], [0.042, 12.211, -7.552], [6.511, 7.615, -7.56], [4.33, 6.143, -7.534], [-0.042, 6.192, -7.487], [-4.324, 4.586, -5.405], [0.0, 10.701, -5.405], [0.0, 4.586, -5.405], [4.324, 4.586, -5.405], [-2.162, 9.172, -5.405], [2.162, 3.057, -5.405], [2.162, 9.172, -5.405], [-2.162, 3.057, -5.405], [-2.162, 7.643, -3.243], [2.162, 1.529, -3.243], [2.162, 7.643, -3.243], [-2.162, 1.529, -3.243], [-8.647, 6.115, -3.243], [4.324, 6.115, -3.243], [-4.324, 6.115, -3.243], [0.0, 6.115, -3.243], [0.0, 10.701, -1.081], [4.324, 4.586, -1.081], [-4.324, 4.586, -1.081], [0.0, 4.586, -1.081], [2.162, 3.057, -1.081], [-2.162, 3.057, -1.081], [-2.162, 9.172, -1.081], [2.162, 9.172, -1.081], [2.162, 1.529, 1.081], [-2.162, 1.529, 1.081], [-2.162, 7.643, 1.081], [2.162, 7.643, 1.081], [4.324, 6.115, 1.081], [0.0, 6.115, 1.081], [-8.647, 6.115, 1.081], [-4.324, 6.115, 1.081], [4.324, 4.586, 3.243], [0.0, 4.586, 3.243], [0.0, 10.701, 3.243], [-4.324, 4.586, 3.243], [-2.162, 3.057, 3.243], [2.162, 9.172, 3.243], [2.162, 3.057, 3.243], [-2.162, 9.172, 3.243], [-2.162, 1.529, 5.405], [2.162, 7.643, 5.405], [2.162, 1.529, 5.405], [-2.162, 7.643, 5.405], [0.0, 6.115, 5.405], [-4.324, 6.115, 5.405], [4.324, 6.115, 5.405], [0.0, 0.0, 5.405], [2.152, 3.101, 7.516], [0.014, 10.67, 7.532], [-4.337, 4.549, 7.539], [-2.163, 9.185, 7.533], [-2.143, 3.075, 7.54], [4.323, 4.606, 7.594], [2.161, 9.106, 7.621], [0.003, 4.628, 7.63], [-0.022, 0.048, 9.604], [-4.292, 6.154, 9.612], [-6.486, 7.616, 9.61], [-2.124, 7.619, 9.654], [6.45, 7.634, 9.681], [4.292, 6.083, 9.804], [2.16, 7.662, 9.896], [0.017, 6.032, 9.927], [2.068, 3.012, 11.726], [-2.218, 9.191, 11.731], [-0.092, 10.746, 11.746], [-2.051, 3.13, 11.74], [-4.175, 4.744, 11.828], [2.223, 9.462, 11.856], [4.231, 4.492, 11.963], [0.045, 4.58, 12.168], [-6.735, 7.302, 13.805], [-1.624, 7.697, 13.835], [5.96, 7.621, 13.848], [-4.008, 6.23, 14.059], [-0.27, 11.807, 14.184], [3.867, 5.988, 14.256], [2.317, 9.134, 14.593], [-5.788, 5.496, 16.089], [-0.047, 9.513, 16.096], [4.768, 8.845, 16.124], [-0.977, 4.828, 16.16], [1.946, 6.869, 16.195], [0.961, 2.053, 16.22], [6.701, 6.206, 16.23], [-2.873, 7.532, 16.244], [3.8, 4.151, 16.259], [-3.392, 5.116, 16.591], [-2.446, 9.936, 16.624], [1.401, 4.473, 16.638], [-5.276, 7.873, 16.652], [-1.452, 2.475, 16.708], [0.478, 11.874, 16.748], [4.293, 6.53, 16.821], [-0.448, 7.167, 16.821], [-4.899, 4.075, 18.116], [1.074, 8.304, 18.148], [-1.944, 6.125, 18.297], [-6.706, 6.847, 18.301], [-0.98, 10.899, 18.313], [-0.02, 3.492, 18.322], [2.841, 5.491, 18.329], [-3.852, 8.892, 18.328], [5.772, 7.554, 18.338], [-4.329, 6.479, 19.031], [-1.422, 8.53, 19.035], [-0.473, 1.076, 19.039], [-2.445, 3.796, 19.053], [1.437, 10.604, 19.051], [0.473, 5.872, 19.055], [5.275, 5.159, 19.051], [2.386, 3.115, 19.052], [3.367, 7.876, 19.067], [3.837, 4.134, 21.01], [0.958, 2.099, 21.008], [6.724, 6.174, 21.008], [1.92, 6.862, 21.02], [-0.969, 4.819, 21.011], [-3.852, 2.776, 21.022], [-0.003, 9.572, 21.008], [-2.885, 7.527, 21.003], [-5.768, 5.495, 21.012], [-2.404, 9.908, 21.052], [-5.284, 7.87, 21.048], [-8.169, 5.837, 21.058], [4.32, 6.513, 21.062], [1.434, 4.483, 21.058], [-1.445, 2.442, 21.051], [2.398, 9.238, 21.064], [-0.481, 7.199, 21.058], [-3.372, 5.152, 21.059], [-3.847, 8.892, 23.032], [-6.729, 6.857, 23.038], [-0.967, 10.932, 23.038], [2.879, 5.492, 23.04], [-0.003, 3.457, 23.036], [5.766, 7.533, 23.039], [0.957, 8.215, 23.05], [-1.926, 6.176, 23.042], [-4.809, 4.138, 23.053], [5.28, 5.156, 23.72], [2.398, 3.117, 23.719], [-0.484, 1.081, 23.721], [3.361, 7.871, 23.713], [0.476, 5.834, 23.715], [-2.405, 3.797, 23.717], [1.433, 10.596, 23.718], [-1.448, 8.556, 23.719], [-4.33, 6.519, 23.718], [3.837, 4.138, 25.3], [0.956, 2.104, 25.301], [6.718, 6.182, 25.3], [1.917, 6.852, 25.293], [-0.962, 4.815, 25.296], [-3.845, 2.78, 25.294], [-0.007, 9.575, 25.302], [-2.892, 7.542, 25.298], [-5.771, 5.503, 25.296], [4.318, 6.514, 25.972], [1.439, 4.474, 25.983], [-1.443, 2.444, 25.976], [2.401, 9.234, 25.969], [-0.49, 7.19, 25.967], [-3.364, 5.165, 25.972], [-8.175, 5.843, 25.964], [-2.41, 9.919, 25.967], [-5.292, 7.88, 25.981], [2.884, 5.488, 27.963], [0.003, 3.453, 27.975], [5.761, 7.542, 27.95], [0.952, 8.205, 27.923], [-1.926, 6.186, 27.964], [-4.803, 4.148, 27.934], [-0.968, 10.941, 27.95], [-3.843, 8.904, 27.967], [-6.74, 6.855, 27.961], [5.285, 5.163, 28.01], [2.403, 3.113, 28.027], [-0.488, 1.082, 28.009], [3.359, 7.874, 27.986], [0.476, 5.83, 27.998], [-2.398, 3.809, 27.997], [1.433, 10.593, 27.977], [-1.448, 8.563, 27.984], [-4.329, 6.528, 28.001]]}, "structure_relaxed_in_r2scan": {"lattice_angstrom": [[8.647, 6.115, 0.0], [-8.647, 6.115, 0.0], [5.08, 1.0, 47.239]], "species": ["Ti", "Ti", "Ti", "Ti", "Ti", "Ti", "Ti", "Ti", "Ti", "Si", "Si", "Si", "Si", "Si", "Si", "Si", "Si", "Si", "Si", "Si", "Si", "Si", "Si", "Si", "Si", "Si", "Ti", "Ti", "Ti", "Ti", "Ti", "Ti", "Ti", "Ti", "Ti", "Si", "Te", "Te", "Zn", "Te", "Zn", "Te", "Te", "Te", "Te", "Zn", "Te", "Zn", "Te", "Zn", "Zn", "Zn", "Te", "Te", "Te", "Zn", "Te", "Zn", "Zn", "Te", "Te", "Te", "Te", "Zn", "Zn", "Zn", "Zn", "Te", "Te", "Te", "Te", "Zn", "Zn", "Zn", "Zn", "Te", "Te", "Te", "Te", "Zn", "Zn", "Zn", "Zn", "Te", "Te", "Te", "Te", "Zn", "Zn", "Zn", "Zn", "Te", "Te", "Te", "Te", "Zn", "Zn", "Zn", "Zn", "Te", "Te", "Te", "Te", "Zn", "Zn", "Zn", "Zn", "Zn", "Te", "Te", "Zn", "Zn", "Te", "Zn", "Te", "Zn", "Zn", "Te", "Te", "Te", "Zn", "Te", "Zn", "Zn", "Zn", "Te", "Zn", "Te", "Zn", "Te", "Te", "Te", "Te", "Te", "Zn", "Zn", "Zn", "Te", "Ti", "Ti", "Ti", "Ti", "Ti", "Ti", "Ti", "Ti", "Ti", "Si", "Si", "Si", "Si", "Si", "Si", "Si", "Si", "Si", "Si", "Si", "Si", "Si", "Si", "Si", "Si", "Si", "Ti", "Ti", "Ti", "Ti", "Ti", "Ti", "Ti", "Ti", "Ti", "Si", "Si", "Si", "Si", "Si", "Si", "Si", "Si", "Si", "Si", "Si", "Si", "Si", "Si", "Si", "Si", "Si", "Si", "Ti", "Ti", "Ti", "Ti", "Ti", "Ti", "Ti", "Ti", "Ti", "Si", "Si", "Si", "Si", "Si", "Si", "Si", "Si", "Si", "Si", "Si", "Si", "Si", "Si", "Si", "Si", "Si", "Si", "Ti", "Ti", "Ti", "Ti", "Ti", "Ti", "Ti", "Ti", "Ti", "Si", "Si", "Si", "Si", "Si", "Si", "Si", "Si", "Si", "Si", "Si", "Si", "Si", "Si", "Si", "Si", "Si", "Si"], "cartesian_positions_angstrom": [[-5.073, 8.56, -17.337], [-0.249, 7.885, -17.288], [-3.156, 5.842, -17.286], [6.414, 4.515, -17.275], [1.624, 5.203, -17.276], [0.684, 0.456, -17.259], [2.616, 9.929, -17.248], [4.516, 7.189, -17.227], [-1.194, 3.129, -17.237], [-2.659, 8.236, -16.841], [0.225, 10.316, -16.636], [-5.598, 6.183, -16.622], [6.922, 6.86, -16.498], [-0.769, 5.502, -16.493], [-3.603, 3.476, -16.502], [2.125, 7.566, -16.477], [3.902, 4.73, -16.311], [1.302, 2.878, -16.342], [-1.265, 9.23, -15.272], [-4.079, 7.28, -15.287], [5.438, 5.838, -14.961], [-0.234, 1.732, -14.968], [0.671, 6.49, -14.91], [3.562, 8.646, -14.901], [-7.028, 5.191, -14.964], [-2.159, 4.464, -14.855], [-4.579, 4.954, -14.478], [-2.667, 2.088, -14.38], [-6.38, 7.585, -14.377], [3.056, 6.238, -14.365], [-1.747, 6.923, -14.409], [-3.586, 9.528, -14.341], [0.26, 4.116, -14.355], [1.073, 8.899, -14.355], [-0.826, 11.55, -14.349], [2.686, 3.903, -13.709], [-4.082, 7.003, -12.586], [-1.256, 9.276, -12.579], [0.063, 5.784, -12.186], [1.172, 2.491, -12.076], [4.28, 5.747, -12.02], [2.065, 7.597, -11.938], [6.486, 7.292, -11.892], [-4.32, 4.557, -9.898], [0.149, 10.884, -9.772], [-2.23, 3.004, -9.728], [-0.2, 4.741, -9.655], [2.186, 9.25, -9.604], [4.299, 4.534, -9.699], [1.984, 3.262, -9.586], [-1.981, 9.546, -9.325], [-4.354, 5.988, -7.694], [-2.223, 7.649, -7.562], [-6.467, 7.658, -7.594], [2.161, 7.619, -7.549], [0.046, 12.23, -7.547], [6.503, 7.616, -7.557], [4.333, 6.128, -7.554], [-0.044, 6.191, -7.49], [-4.324, 4.586, -5.405], [0.0, 10.701, -5.405], [0.0, 4.586, -5.405], [4.324, 4.586, -5.405], [-2.162, 9.172, -5.405], [2.162, 3.057, -5.405], [2.162, 9.172, -5.405], [-2.162, 3.057, -5.405], [-2.162, 7.643, -3.243], [2.162, 1.529, -3.243], [2.162, 7.643, -3.243], [-2.162, 1.529, -3.243], [-8.647, 6.115, -3.243], [4.324, 6.115, -3.243], [-4.324, 6.115, -3.243], [0.0, 6.115, -3.243], [0.0, 10.701, -1.081], [4.324, 4.586, -1.081], [-4.324, 4.586, -1.081], [0.0, 4.586, -1.081], [2.162, 3.057, -1.081], [-2.162, 3.057, -1.081], [-2.162, 9.172, -1.081], [2.162, 9.172, -1.081], [2.162, 1.529, 1.081], [-2.162, 1.529, 1.081], [-2.162, 7.643, 1.081], [2.162, 7.643, 1.081], [4.324, 6.115, 1.081], [0.0, 6.115, 1.081], [-8.647, 6.115, 1.081], [-4.324, 6.115, 1.081], [4.324, 4.586, 3.243], [0.0, 4.586, 3.243], [0.0, 10.701, 3.243], [-4.324, 4.586, 3.243], [-2.162, 3.057, 3.243], [2.162, 9.172, 3.243], [2.162, 3.057, 3.243], [-2.162, 9.172, 3.243], [-2.162, 1.529, 5.405], [2.162, 7.643, 5.405], [2.162, 1.529, 5.405], [-2.162, 7.643, 5.405], [0.0, 6.115, 5.405], [-4.324, 6.115, 5.405], [4.324, 6.115, 5.405], [0.0, 0.0, 5.405], [2.144, 3.096, 7.524], [0.008, 10.674, 7.537], [-4.343, 4.55, 7.536], [-2.17, 9.195, 7.533], [-2.148, 3.078, 7.543], [4.313, 4.609, 7.598], [2.154, 9.107, 7.627], [0.001, 4.627, 7.623], [-0.042, 0.021, 9.642], [-4.305, 6.159, 9.61], [-6.509, 7.605, 9.617], [-2.13, 7.611, 9.636], [6.444, 7.63, 9.678], [4.278, 6.088, 9.82], [2.149, 7.666, 9.894], [0.011, 6.022, 9.927], [2.032, 3.012, 11.721], [-2.262, 9.149, 11.735], [-0.128, 10.713, 11.781], [-2.068, 3.153, 11.714], [-4.196, 4.74, 11.815], [2.209, 9.455, 11.882], [4.206, 4.472, 11.955], [0.029, 4.592, 12.159], [-6.744, 7.322, 13.812], [-1.683, 7.627, 13.831], [5.938, 7.642, 13.827], [-4.049, 6.158, 14.081], [-0.35, 11.926, 14.127], [4.063, 5.866, 14.282], [2.31, 9.149, 14.621], [-5.768, 5.475, 16.114], [-0.038, 9.527, 16.13], [4.774, 8.886, 16.117], [-0.971, 4.841, 16.227], [1.934, 6.894, 16.211], [0.97, 2.065, 16.207], [6.698, 6.208, 16.226], [-2.877, 7.52, 16.228], [3.808, 4.145, 16.293], [-3.383, 5.122, 16.736], [-2.447, 9.944, 16.639], [1.406, 4.484, 16.657], [-5.27, 7.866, 16.756], [-1.431, 2.483, 16.748], [0.478, 11.886, 16.735], [4.286, 6.536, 16.799], [-0.438, 7.178, 16.855], [-4.931, 4.047, 18.117], [1.111, 8.331, 18.133], [-1.928, 6.149, 18.338], [-6.722, 6.842, 18.305], [-0.978, 10.912, 18.286], [0.001, 3.495, 18.341], [2.852, 5.49, 18.324], [-3.814, 8.895, 18.342], [5.779, 7.549, 18.322], [-4.328, 6.483, 19.019], [-1.407, 8.546, 19.032], [-0.47, 1.078, 19.034], [-2.44, 3.797, 19.026], [1.425, 10.618, 19.067], [0.493, 5.875, 19.037], [5.284, 5.162, 19.03], [2.404, 3.113, 19.032], [3.38, 7.862, 19.08], [3.844, 4.138, 21.008], [0.964, 2.1, 21.005], [6.726, 6.176, 21.006], [1.923, 6.864, 21.013], [-0.961, 4.823, 21.003], [-3.849, 2.782, 21.014], [0.004, 9.571, 21.013], [-2.877, 7.53, 21.003], [-5.763, 5.492, 21.011], [-2.397, 9.91, 21.059], [-5.279, 7.869, 21.056], [-8.168, 5.837, 21.07], [4.325, 6.516, 21.074], [1.442, 4.483, 21.062], [-1.44, 2.444, 21.058], [2.404, 9.238, 21.06], [-0.472, 7.203, 21.066], [-3.37, 5.153, 21.062], [-3.842, 8.895, 23.044], [-6.722, 6.862, 23.052], [-0.963, 10.934, 23.058], [2.882, 5.492, 23.055], [0.004, 3.461, 23.044], [5.773, 7.537, 23.054], [0.959, 8.214, 23.066], [-1.921, 6.178, 23.048], [-4.798, 4.145, 23.066], [5.284, 5.159, 23.727], [2.404, 3.12, 23.726], [-0.477, 1.083, 23.725], [3.367, 7.874, 23.708], [0.48, 5.834, 23.724], [-2.396, 3.799, 23.722], [1.441, 10.596, 23.716], [-1.442, 8.556, 23.725], [-4.322, 6.522, 23.723], [3.843, 4.137, 25.284], [0.963, 2.105, 25.283], [6.726, 6.18, 25.286], [1.925, 6.854, 25.274], [-0.957, 4.816, 25.282], [-3.839, 2.777, 25.274], [0.001, 9.577, 25.283], [-2.884, 7.538, 25.281], [-5.764, 5.502, 25.275], [4.324, 6.513, 25.949], [1.444, 4.476, 25.966], [-1.436, 2.444, 25.959], [2.409, 9.235, 25.948], [-0.484, 7.191, 25.948], [-3.36, 5.16, 25.957], [-8.164, 5.847, 25.942], [-2.404, 9.914, 25.944], [-5.286, 7.877, 25.963], [2.89, 5.486, 27.958], [0.008, 3.449, 27.964], [5.77, 7.533, 27.94], [0.958, 8.21, 27.906], [-1.924, 6.183, 27.946], [-4.8, 4.145, 27.92], [-0.967, 10.94, 27.944], [-3.84, 8.905, 27.953], [-6.736, 6.858, 27.957], [5.287, 5.156, 28.009], [2.405, 3.115, 28.022], [-0.479, 1.077, 28.016], [3.368, 7.867, 27.978], [0.482, 5.83, 27.992], [-2.392, 3.801, 27.993], [1.432, 10.602, 27.97], [-1.447, 8.562, 27.978], [-4.326, 6.525, 27.994]]}}], "notes_on_the_results": {"notes": ["in cell 2 the two interfaces together are rich in the semiconductor's anions, as the search could choose among a face's endings and add atoms; a real contact with fewer to draw on could have another barrier", "the search could add or remove atoms at the chemical potentials given, as if from a reservoir, and the interface energy includes what that gained; had the two crystals been their only source, with pure elements left over, the same cells would give 1.76 J/m², or less if those elements reacted in turn", "the calculated gap is 0.2 to 0.4 eV narrower than the measured one"]}, "run_times": ["structure search with the learned potential PET-MAD, 3 runs (171 to 245 atoms): 632 to 1,406 s each on 16 vCPUs (AMD EPYC, Intel Xeon).", "r²SCAN relaxation in our DFT code, 2 runs (171 to 179 atoms): 234 to 356 s each on 16 vCPUs (AMD EPYC).", "r²SCAN single point in our DFT code (171 atoms): 1,383 s on 60 vCPUs (Intel Xeon).", "r²SCAN single point in our DFT code, 2 runs (179 to 245 atoms): 237 to 463 s each on 60 vCPUs (AMD EPYC, Intel Xeon).", "r²SCAN relaxation in our DFT code (245 atoms): 520 s on 60 vCPUs (Intel Xeon)."]}